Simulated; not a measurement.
{"formula": "Y2Ti2O7", "space_group": "Fd-3m", "property": "the elastic constants, and the bulk, shear and Young's moduli", "method": {"name": "small strains, starting from the crystal as relaxed in BEEF-vdW", "program": "VASP 6.6.1", "run_in": "BEEF-vdW", "as_run": ["VASP strained the relaxed crystal, in BEEF-vdW."], "in_general": "The cell is strained slightly along each independent direction, its atoms are relaxed, and the elastic constants are read from the stresses, in the ground state's own method and magnetic order. The moduli are Hill's means for a dense polycrystal at 0 K. They say how a perfect crystal gives at first, and nothing of when it yields or breaks. Our DFT code, VASP or ABINIT gives the forces and stresses, and our own scripts fit the constants to them. Outside our DFT code they also relax the atoms, and they correct VASP's stress for its cutoff."}, "notes": ["VASP strained the relaxed crystal, in BEEF-vdW."], "structure": {"origin_choice": 2, "cell": {"a": 10.189}, "sites": [["Y", "16c", 0, 0, 0], ["Ti", "16d", 0.5, 0.5, 0.5], ["O", "8a", 0.125, 0.125, 0.125], ["O", "48f", 0.4205, 0.125, 0.125]], "relaxed_in": "BEEF-vdW", "starting_structure": "a measured one from the Crystallography Open Database"}, "values": {"bulk_modulus_in_GPa": 180, "shear_modulus_in_GPa": 99, "Young's_modulus_in_GPa": 250}, "notes_on_the_results": {"notes": ["Elastic constants in GPa (atoms relaxed under strains of about 1%): C₁₁ = 327, C₁₂ = 107, C₄₄ = 91.8.", "A polycrystal, by Hill's mean: bulk modulus 180 GPa, shear modulus 98.7 GPa, Young's modulus 250 GPa, Poisson's ratio 0.27."]}, "run_times": {"this_calculation": ["The learned potential PET-OMat, finite-difference Hessian to precondition DFT's relaxation, 2 runs (22 atoms): 11 s each on 4 vCPUs (AMD EPYC).", "VASP, BEEF-vdW relaxation in a fixed cell for the elastic constants, 2 runs (22 atoms, 4×4×4 k-mesh): 5.4 min (2 steps) and 7.4 min (3 steps) on 32 vCPUs (AMD EPYC).", "Together these used 6.8 vCPU-hours."]}}